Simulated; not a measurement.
{"formula": "CdSnO3", "space_group": "Pnma", "property": "elastic stiffness", "method": {"name": "r²SCAN, from the stresses under strains of about 1% with the atoms relaxed, at 0 K", "program": "dft", "known_error": "In our tests of r²SCAN on semiconductors and insulators without moments, the bulk modulus was typically 6% from the measured one (167 crystals), and the shear modulus 4%, mostly too high (57)."}, "notes": ["The constants are the independent ones, in Voigt's notation, with x along a and y in the plane of a and b.", "The first three moduli are a polycrystal's, as Hill's means of Reuss's and Voigt's bounds, and they give the sound speeds and the Debye temperature. The hydrostatic bulk modulus is a single crystal's, in the limit of zero pressure. The minimum conductivity is Cahill's estimate of what vibrations alone would carry in the same solid fully disordered, at high temperature, and isn't the crystal's.", "An elastically stable crystal can still have unstable vibrations.", "The values leave out spin–orbit coupling.", "The remaining notes are on the crystal's structure and ground state.", "A real form can lie above another if it is made at high pressure or temperature. DFT can also misrank two forms, as r²SCAN puts rutile above anatase, and hcp Co above bcc.", "The gap of an oxide of Zn, Cd, In or tetravalent Sn in r²SCAN is often half the real one."], "structure": {"cell": {"a": 5.6, "b": 7.904, "c": 5.476}, "sites": [["Cd", "4c", 0.0462, 0.25, 0.4883], ["Sn", "4a", 0, 0, 0], ["O", "4c", 0.4497, 0.25, 0.6124], ["O", "8d", 0.1976, 0.5602, 0.6942]], "relaxed_in": "r²SCAN", "starting_structure": "a calculated one from the Materials Project"}, "values": {"bulk_modulus_GPa": 186, "shear_modulus_GPa": 82.6, "young_modulus_GPa": 216, "poisson_ratio": 0.31, "elastically_stable": true, "elastic_constants_GPa": {"C11": 314, "C12": 123, "C13": 145, "C22": 291, "C23": 119, "C33": 299, "C44": 78.2, "C55": 82.8, "C66": 80.2}, "density_g_per_cm3": 7.65, "hydrostatic_bulk_modulus_GPa": 186, "bulk_modulus_bounds_GPa": [186, 186], "shear_modulus_bounds_GPa": [82.4, 82.7], "universal_anisotropy_index": 0.02, "bulk_over_shear_modulus": 2.25, "young_moduli_along_x_y_z_GPa": [227, 226, 216], "linear_compressibilities_along_x_y_z_per_TPa": [1.56, 2.06, 1.77], "longitudinal_sound_speed_km_per_s": 6.22, "transverse_sound_speed_km_per_s": 3.29, "mean_sound_speed_km_per_s": 3.67, "debye_temperature_K": 476, "minimum_lattice_thermal_conductivity_W_per_m_K": 1.3}, "measured": ["Measured on CdSnO3 (phase not stated): bulk modulus 185 GPa.", "Measured: density 7.615 g/cm³ (perovskite type, X-ray cell volume).", "Measured: longitudinal speed of sound 6.33 km/s (perovskite structure, polycrystal).", "Measured: transverse speed of sound 3.38 km/s (perovskite structure, polycrystal)."], "ground_state": {"method": "r²SCAN", "program": "dft", "energy_above_hull_meV_per_atom": 9, "magnetic_order": "none"}, "notes_on_the_results": {"notes": ["The remaining notes are on the crystal's structure and ground state.", "Another structure of this formula, one from the Materials Project in space group R-3, lies 8 meV per atom below the crystal."]}, "run_times": {"this_property": ["r²SCAN relaxation in a fixed cell for the elastic constants, 7 runs (20 atoms, 90 k-points): from 10 s to 19 s (both of those: 4 steps) on 16 vCPUs, summing to 96 s."]}}